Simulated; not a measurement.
{"formula": "LiMnSb", "space_group": "P4/nmm", "property": "magnetocrystalline anisotropy and orbital moments", "method": {"name": "r²SCAN with spin–orbit coupling, in the projected form, by second variation", "program": "dft", "known_error": "On insulators with first-row d³ or high-spin d⁵ ions in our tests, it missed the measured anisotropy by up to 0.35 meV per magnetic atom. On eight of those in the DFT code, second variation missed by up to 0.13 meV, which was half of that crystal's measured value, and gave the wrong sign for one with a tiny anisotropy. r²SCAN has no unique form for spins that can tilt. On 60 random magnets with small cells, in the DFT code but with older PAW data and coarser k-meshes, the spin–orbit part in its multicollinear form, which we trust less, differed from the projected form's by a median of 21%, and had the other sign for 6. In the projected form, second variation came within 10% of self-consistent runs for 56 of the 58 of those that had both."}, "notes": ["In the calculated order, spins are opposed in all of the Mn–Mn pairs at 3.20 Å and in none at 4.52 Å. The real crystal's pattern can be another.", "The anisotropy is for 0 K, and includes the dipolar energy. We haven't tested the orbital moments against measurements.", "The remaining notes are on the crystal's structure and ground state.", "r²SCAN can choose the wrong magnetic order, or give one to a crystal that really has none."], "caution": "Some of these results are doubtful; see the notes after them.", "structure": {"origin_choice": 2, "cell": {"a": 4.522, "c": 6.615}, "sites": [["Li", "2a", 0.75, 0.25, 0], ["Mn", "2b", 0.75, 0.25, 0.5], ["Sb", "2c", 0.25, 0.25, 0.2597]], "relaxed_in": "r²SCAN", "starting_structure": "a calculated one from the Materials Project"}, "values": {"anisotropy_constant_MJ_per_m3": 0.79, "anisotropy_energy_meV_per_magnetic_atom": 0.33, "easy_axis": "c", "direction_is_clear_of_the_known_error": false, "orbital_moments_μB": {"spins along c": {"Mn": 0.03}, "spins along a": {"Mn": 0.024}}}, "ground_state": {"method": "r²SCAN", "program": "dft", "energy_above_hull_meV_per_atom": 20, "magnetic_order": "antiferromagnetic"}, "notes_on_the_results": {"notes": ["Spin–orbit coupling is added to the collinear state by second variation. In r²SCAN the spin moments within atomic spheres are Mn ±4.24 μB. Without spin–orbit coupling, and on a rough k-mesh, the gap is about 0.9 eV.", "The easy axis comes out as c. Spins at right angles to it, along a, cost 0.332 meV per magnetic atom more, so K = 0.79 MJ/m³. In our tests on insulators semilocal functionals have missed by as much as this K, so which direction is easiest is in some doubt.", "In meV per magnetic atom, the energy along a less that along c is made of +0.271 from spin–orbit coupling in second variation and +0.061 from the dipolar fields between the atoms (without a sample's shape). Half the change in each element's spin–orbit energy is Li +0.000, Mn +0.086, Sb +0.177. That splits what two elements cause together equally between them, and would add up to the first part if second order were exact.", "Orbital moments are means over a site's atoms, projected on orthogonalised (Löwdin) atomic orbitals, in second variation, and positive where parallel to the atom's spin.", "The dipolar part is summed over the spin density of the run without spin–orbit coupling. It leaves out each atom's field on itself, taking an atom to be all the points that lie nearest to it. With touching spheres as the atoms, it would be +0.062 meV per magnetic atom, in place of +0.061.", "In its projected form, r²SCAN sees the spin density only along the direction that is being tested, so a tilt of the spins away from that direction has no exchange field.", "The finest k-mesh has 400 points, with a smearing of 0.05 eV. The directions are compared by their free energies at that smearing. The PAW data and the cutoff, of 528 eV, are the defaults of the DFT code.", "The remaining notes are on the crystal's structure and ground state.", "The crystal lies 20 meV per atom above another structure of this formula, one from our own calculations in space group P4/nmm too but with its atoms arranged differently.", "Without a U, the gap in r²SCAN of a compound with moments on an open d shell can be several times too narrow."]}, "run_times": {"this_property": ["r²SCAN single point (12 atoms, 50 k-points, spin-polarised): 16 s on 4 vCPUs (Intel Xeon).", "NumPy and SciPy, dipolar sum over the spin density: 9 s on 4 vCPUs (Intel Xeon).", "r²SCAN single point with force-theorem magnetic anisotropy, continued from the converged state, 2 runs (12 atoms, 50 k-points, spin-polarised): 2.1 min and 4.8 min (400-point k-mesh for the non-self-consistent bands) on 4 vCPUs (Intel Xeon).", "Together these used 29 vCPU-minutes."]}}